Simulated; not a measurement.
{"formula": "HfTi3Mn4", "space_group": "P4/mmm", "property": "magnetic ordering temperature, exchange couplings and magnons", "method": {"name": "r²SCAN linear response, with a classical Monte Carlo", "program": "The DFT code and UppASD 6.0.2"}, "notes": ["The spins are turned slightly, with all the electrons free to relax, and the energy is mapped on E = −Σ J e·e over pairs of unit vectors, so a positive J favours parallel spins.", "The Curie–Weiss temperature is much rougher than an ordering temperature, and can have the wrong sign where couplings compete.", "A coupling's neighbours are the number of such pairs that an atom of its first site has, on average.", "An element's sites are numbered as they come in the structure.", "The values leave out spin–orbit coupling.", "The remaining notes are on the crystal's structure and ground state.", "r²SCAN can give a metal moments that are too large, or that the real one lacks, and can choose the wrong order."], "caution": "Some of these results are doubtful; see the notes after them.", "values": {"curie_temperature_K": 1230, "mean_field_temperature_K": 1640, "curie_weiss_temperature_K": 168, "model_keeps_the_order": true, "magnon_bandwidth_meV": 795, "spin_wave_stiffness_meV_Å2": 1220, "exchange_stiffness_pJ_per_m": 26, "mean_spins_with_what_they_induce_μB": {"Ti2": 1.35, "Mn": 1.96}, "chief_couplings": [{"pair": "Ti2–Mn", "distance_Å": 2.79, "neighbours": 8, "spins": "opposed", "J_meV": -75.5}, {"pair": "Mn–Mn", "distance_Å": 2.96, "neighbours": 1, "spins": "parallel", "J_meV": 66.8}, {"pair": "Mn–Mn", "distance_Å": 3.13, "neighbours": 4, "spins": "parallel", "J_meV": 26.7}, {"pair": "Mn–Mn", "distance_Å": 3.39, "neighbours": 1, "spins": "parallel", "J_meV": 6.4}, {"pair": "Mn–Mn", "distance_Å": 4.61, "neighbours": 4, "spins": "parallel", "J_meV": -11.7}, {"pair": "Mn–Mn", "distance_Å": 5.32, "neighbours": 2, "spins": "parallel", "J_meV": 12.9}, {"pair": "Mn–Mn", "distance_Å": 5.32, "neighbours": 2, "spins": "parallel", "J_meV": 8.8}, {"pair": "Mn–Mn", "distance_Å": 6.26, "neighbours": 4, "spins": "parallel", "J_meV": 14.3}, {"pair": "Mn–Mn", "distance_Å": 6.35, "neighbours": 2, "spins": "parallel", "J_meV": 17.0}]}, "structure": {"cell": {"a": 4.428, "c": 6.345}, "sites": [["Hf", "1a", 0, 0, 0], ["Ti", "1b", 0, 0, 0.5], ["Ti", "1c", 0.5, 0.5, 0], ["Ti", "1d", 0.5, 0.5, 0.5], ["Mn", "4i", 0, 0.5, 0.2671]], "relaxed_in": "r²SCAN", "starting_structure": "a calculated one from the Alexandria database"}, "ground_state": {"method": "r²SCAN", "program": "dft", "energy_above_hull_meV_per_atom": 55, "magnetic_order": "ferrimagnetic"}, "notes_on_the_results": {"notes": ["In this calculation it is a metal. The moments on Hf (0.61 μB), Ti1 (1.25 μB) and Ti3 (1.20 μB) count as induced, and not as spins. Induced moments are by Hirshfeld's partitioning.", "All of one atom's couplings add up to: Ti2 +553, Mn +383 meV. In such a sum each counts as positive where it favours this order. The model fades them out between 12 and 24 Å, and each sum is of the faded ones, though the chief couplings are given whole. In the model, parallel spins lie 224 meV per spin above this order, with the structure held.", "In the model this order is stable against every small turn, so no spiral, canting or other order lies lower.", "Couplings that oppose this order cancel 31% of those that favour it. The Monte Carlo's figure is sensitive to errors in that share. In a ferrimagnet the Curie–Weiss temperature describes only the susceptibility far above the transition, and says little about the transition itself.", "The magnons are from linear spin-wave theory without anisotropy. The higher magnons would be broadened by the electrons' spin flips.", "The response is on a k-mesh of 864 points, with a smearing of 0.1 eV.", "A metal's distant couplings converge slowly. In our test on 142 metals of up to 16 atoms, by the force theorem, a k-mesh 1.5 times as fine, with the couplings faded out by 36 Å, changed the mean-field temperature by a median 1%. It changed those stiffnesses and magnon speeds that we would give as values by a median 3%, and one in ten by over 14%, and it reversed the order's stability against small turns in 9 of the metals."]}, "run_times": {"this_property": ["r²SCAN single point (8 atoms, 108 k-points, spin-polarised, light settings): 11 s on 4 vCPUs (Intel Xeon).", "r²SCAN single point with exchange couplings (8 atoms, 864 k-points, spin-polarised): 25 min on 8 vCPUs (Intel Xeon).", "UppASD, classical Heisenberg Monte Carlo temperature scan with the model's ground state and spin waves (5 spins and 5,823 couplings per cell, supercells of some thousands of spins): 9.5 min on 4 vCPUs (Intel Xeon).", "Together these used 4.0 vCPU-hours."]}}